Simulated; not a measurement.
{"formula": "Rb2In3", "space_group": "I4/mmm", "property": "surface energy and band edges", "of": {"face": "(1 0 1)", "termination": "Rb, with In at 0.60 Å beneath it as cut"}, "method": {"name": "r²SCAN on a slab, with HSE06 for the band edges that are marked so", "program": "dft", "known_error": "In our tests on ten faces, ionisation energies were on average 0.4 eV off in HSE06 and 0.8 in r²SCAN, and up to 1.1 and 1.7 too low (MgO), and seven faces' affinities 0.3 and 0.4 eV off on average, and up to 0.9 and 1.2; the surface energy is untested."}, "notes": ["The band edges given are the crystal's own.", "The surface stress is rough: in our test on one face of a metal, it went from 0.8 to 1.9 N/m with the mesh and the thickness.", "The cut breaks 20.0 Rb–In (3.83 to 4.23 Å), 5.0 Rb–Rb (3.49 to 4.12 Å) and 1.7 In–In (2.83 Å) bonds per nm², for the two new faces together.", "The slab is bare and stoichiometric. A learned potential (PET-OMat) chose its cut and starting positions, from which r²SCAN relaxed it, with its middle held. A reconstruction may have been missed."], "caution": "Some of these results are doubtful; see the notes after them.", "values": {"surface_energy_J_per_m2": null, "ionisation_energy_eV": 2.16, "electron_affinity_eV": 1.88, "ionisation_energy_hse06_eV": 2.28, "electron_affinity_hse06_eV": 1.79, "work_function_eV": 2.22, "gap_at_face_eV": 0.0, "tensile_surface_stress_averaged_over_directions_N_per_m": 0.4, "outer_atoms_move_out_from_slab_middle_A": {"Rb": 0.51}}, "structure": {"cell": {"a": 6.914, "c": 15.941}, "sites": [["Rb", "4d", 0, 0.5, 0.25], ["Rb", "4e", 0, 0, 0.3905], ["In", "4e", 0, 0, 0.1468], ["In", "8i", 0.2956, 0, 0]], "relaxed_in": "r²SCAN", "starting_structure": "a calculated one from the Materials Project", "slab": {"atoms": 30, "thickness_A": 19.0, "surface_cell": {"a": 6.91, "b": 9.35, "gamma": 111.7}}}, "ground_state": {"method": "r²SCAN", "program": "dft", "energy_above_hull_meV_per_atom": 0, "magnetic_order": "none"}, "notes_on_the_results": {"notes": ["Relaxed in a learned potential, the crystal would itself distort in this face's cell. That may have lowered the surface energy by up to 0.03 J/m², so it isn't given as a value. The slab's free planes may have distorted too, so its other values are less sure.", "Relaxing moves Rb atoms by up to 1.1 Å, so the values are of a face that has rearranged, and may no longer end as it was cut.", "The face has states of its own at the Fermi level. Moments or a larger reconstruction could open a gap and lower the energy.", "HSE06 was run on a mesh that is coarse for a slab with no gap, so its band edges are less sure.", "The remaining notes are on the crystal's structure and ground state.", "In r²SCAN, a gap as narrow as this crystal's is often half the real one, or less."]}, "run_times": {"this_property": ["The learned potential PET-OMat, first guess at the structure, which DFT may not use (10 atoms): 8 s on 4 vCPUs (AMD EPYC).", "The learned potential PET-OMat, screening and relaxations of candidate slabs, 3 runs (at most 128 atoms): from 93 s (1 face) to 10 min (12 faces) on 16 vCPUs (AMD EPYC), summing to 14 min.", "r²SCAN relaxation in a fixed cell, 11 runs (cell with vacuum): from 32 s (50 atoms, 9 k-points, 6 steps) to 4.3 min (60 atoms, 12 k-points, 8 steps) on 16 vCPUs, summing to 20 min.", "r²SCAN single point, 14 runs: from 15 s (50 atoms, 9 k-points, cell with vacuum) to 4.3 min (60 atoms, 24 k-points, cell with vacuum) on 16 vCPUs, summing to 16 min.", "r²SCAN single point, 4 runs: from 19 s (10 atoms, 63 k-points) to 61 s (30 atoms, 9 k-points, cell with vacuum) on 4 vCPUs (Intel Xeon), summing to 2.6 min.", "HSE06 single point with band energies, 2 runs (10 atoms, 75 k-points): 39 s (bands at 3 k-points) and 44 s (bands at 5 k-points) on 16 vCPUs (AMD EPYC).", "r²SCAN single point with band energies (10 atoms, 75 k-points, bands at 1 k-point): 13 s on 4 vCPUs (Intel Xeon).", "r²SCAN single point with band energies (50 atoms, 9 k-points, bands at 14 k-points, cell with vacuum): 99 s on 16 vCPUs (Intel Xeon).", "HSE06 single point, 4 runs (cell with vacuum): from 66 s (20 atoms, 9 k-points) to 3.5 min (40 atoms, 3 k-points) on 16 vCPUs (Intel Xeon), summing to 8.8 min.", "Together these used 16 vCPU-hours.", "These runs were for 4 cuts of its faces together."]}}